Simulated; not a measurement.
{"formula": "Sc2PtS", "space_group": "Cmcm", "property": "orbital make-up of the electronic states", "method": {"name": "r²SCAN, with Löwdin's projections of the states", "program": "our DFT code", "known_error": "In our tests on 61 crystals, our DFT code and VASP agreed within 0.05 eV on a centre and 1 point on a share nine times in ten, but another choice of orbitals often changes a share by 10 to 60% of itself, and typically moves a centre by 0.1 eV, or by 0.3 for an early metal's d and 0.7 for a metal's p."}, "notes": ["Our DFT code projects the states on free atoms' orbitals, made orthogonal by Löwdin's method, and our own script averages over energy, so counts and shares are approximate.", "A shell's centre is the mean energy of the middle 80% of its filled states, over all its element's atoms, and its marks are the means around their 10% and 90% points. Its count includes its share of the bonds, so a formally empty shell has one too.", "Energies are from the Fermi level, and states are counted down to −12 eV, or −17 for Sc 3d and S 3p. A shell may have gaps between its marks, so its centre is a mean and needn't be a level. Weight in a distant band can pull a mark far out, and the centre too.", "Densities of states are of both spins, and are converged to about 5%, except beside narrow peaks and in dips. Those at the Fermi level are averaged over about 0.1 eV, so beside a steep edge they take in its tail.", "The rest of the states lies in shells that aren't named, such as most elements' outer s, or in no orbital, as between the atoms. Most metals' empty p shells aren't projected on, so their neighbours' counts and shares take in part of that weight.", "The d shell of Sc is wide enough to take in part of the neighbours' states, so its weight in the filled states and at the Fermi level can be too high.", "These states are calculated without spin–orbit coupling, which would split Pt 5d."], "structure": {"cell": {"a": 3.615, "b": 21.162, "c": 3.862}, "sites": [["Sc", "4c", 0, 0.069, 0.25], ["Sc", "4c", 0, 0.3181, 0.25], ["Pt", "4c", 0, 0.4499, 0.25], ["S", "4c", 0, 0.1933, 0.25]], "relaxed_in": "r²SCAN", "starting_structure": "a calculated one from the Alexandria database"}, "values": {"filled_shells": {"Sc 3d": {"electrons_per_atom": 1.8, "centre_eV": -2.96, "lower_mark_eV": -6.8, "upper_mark_eV": -0.2}, "Pt 5d": {"electrons_per_atom": 9.0, "centre_eV": -3.66, "lower_mark_eV": -4.9, "upper_mark_eV": -2.4}, "S 3p": {"electrons_per_atom": 4.8, "centre_eV": -5.21, "lower_mark_eV": -6.6, "upper_mark_eV": -3.8}}, "states_at_the_fermi_level_per_eV_per_atom": 0.51, "mean_states_per_eV_per_atom_in_ranges_from_the_fermi_level": {"−1.5 to 0 eV": 0.33, "−0.3 to 0 eV": 0.62, "0 to 0.3 eV": 0.53, "0 to 1.5 eV": 0.73}, "shares_at_the_fermi_level_percent": {"Sc 3d": 68, "Pt 5d": 7, "S 3p": 3, "the rest": 22}, "states_at_the_fermi_level_per_eV_per_atom_of_its_element": {"Sc 3d": 0.69, "Pt 5d": 0.15, "S 3p": 0.052}}, "ground_state": {"method": "r²SCAN", "program": "our DFT code", "energy_above_hull_meV_per_atom": 28, "magnetic_order": "none"}, "notes_on_the_results": {"notes": ["Within 1.5 eV of the Fermi level the density of states, per eV and atom and averaged over about 0.1 eV, is highest (1.40) at the upper end of that range. Within 1.5 eV of the Fermi level it is lowest (0.033) at the lower end of that range."]}, "run_times": {"this_property": ["Our DFT code, r²SCAN single point with density of states (8 atoms, 900 k-points, 5,508-point k-mesh for the density of states): 34 s on 16 vCPUs (AMD EPYC)."]}}